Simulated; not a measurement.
{"formula": "Sr2Zn3Al", "space_group": "Fmmm", "property": "plasma frequency and Fermi velocity", "method": {"name": "r²SCAN", "program": "The DFT code and BoltzTraP2 26.3.1", "known_error": "In our tests on 28 metals, its plasma frequencies missed the measured ones by 13% in the median and were mostly too high, most of all in the magnets Fe and FeSn, at 1.7 and 2.6 times the measured."}, "notes": ["BoltzTraP2 interpolated the bands from 5836 irreducible k-points. The sums over the Fermi surface are at 300 K, without spin–orbit coupling. The plasma frequency is Drude's, unscreened. All electrons are taken to have one mean free path λ, which isn't calculated. Correlations that make electrons heavier are left out."], "caution": "The crystal's structure or ground state is in some doubt; see the notes after the results.", "structure": {"cell": {"a": 8.691, "b": 9.057, "c": 15.658}, "sites": [["Sr", "8f", 0.25, 0.25, 0.25], ["Sr", "8g", 0.2391, 0, 0], ["Zn", "8i", 0, 0, 0.1676], ["Zn", "16m", 0, 0.2526, 0.0828], ["Al", "8i", 0, 0, 0.3355]], "relaxed_in": "r²SCAN", "starting_structure": "a guess, made by putting other elements into a known structure and scaling its cell"}, "values": {"plasma_frequency_eV": 4.57, "rms_fermi_velocity_1e5_m_per_s": 5.72, "resistivity_times_mean_free_path_1e-16_ohm_m2": 14.7, "lowest_plasma_frequency_eV": 3.31, "highest_plasma_frequency_eV": 5.1, "resistivity_times_mean_free_path_along_best_axis_1e-16_ohm_m2": 12.1, "resistivity_times_mean_free_path_along_worst_axis_1e-16_ohm_m2": 25.5}, "ground_state": {"method": "r²SCAN", "program": "dft", "energy_above_hull_meV_per_atom": 26, "magnetic_order": "none"}, "notes_on_the_results": {"notes": ["The plasma frequency is 5.10 eV along c, 5.07 along b and 3.31 along a, with a root mean square of 4.57. On their own k-mesh, these sums have 0.63 states per eV and atom at the Fermi level.", "The resistivity times λ is 12.1 × 10⁻¹⁶ Ω m² along b, 12.3 along c and 25.5 along a, with a harmonic mean of 14.7.", "The remaining notes are on the crystal's structure and ground state.", "The crystal's relaxation moved far from the starting structure.", "Another structure of this formula, one from Alexandria in space group Cm, lies 18 meV per atom below the crystal."]}, "run_times": {"this_property": ["r²SCAN single point with band energies, 13 runs (12 atoms, 147 k-points): from 10 s (bands at 50 k-points) to 2.2 min (bands at 1,945 k-points) on 16 vCPUs, summing to 13 min.", "BoltzTraP2, band interpolation and Boltzmann transport, 5 runs (12 atoms, 9 bands): from 3 s (50 irreducible k-points) to 26 s (2,116 irreducible k-points) on 4 vCPUs, summing to 49 s.", "BoltzTraP2, band interpolation and Boltzmann transport (12 atoms, 9 bands, 5,836 irreducible k-points): 1.8 min on 32 vCPUs (AMD EPYC).", "Together these used 4.5 vCPU-hours."]}}